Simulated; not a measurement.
{"formula": "VN", "space_group": "I4_1md", "property": "a calculation that gave no result", "of": {"calculation": "a switching path"}, "method": {"name": "a switching path, for the crystal as relaxed in r²SCAN", "program": "The DFT code for the ground state"}, "caution": "The crystal's structure or ground state is in some doubt; see the notes after the results.", "structure": {"cell": {"a": 2.672, "c": 9.495}, "sites": [["V", "4a", 0, 0, 0], ["N", "4a", 0, 0, 0.4177]], "relaxed_in": "r²SCAN", "starting_structure": "a guess, made by putting other elements into a known structure and scaling its cell"}, "ground_state": {"method": "r²SCAN", "program": "dft", "energy_above_hull_meV_per_atom": 26, "magnetic_order": "none"}, "notes_on_the_results": {"notes": ["The polarisation would be the change from a reference, a non-polar structure halfway to the reversed crystal, and each one that DFT was given couldn't be relaxed, or changed too far as it relaxed. In r²SCAN the crystal's own gap is only 0.10 eV, under our limit of 0.15 eV, below which a Berry phase may not be converged.", "The remaining notes are on the crystal's structure and ground state.", "The crystal lies 26 meV per atom above another structure of this formula, one from the Materials Project in space group P-6m2.", "In r²SCAN, a gap as narrow as this crystal's is often half the real one, or less."]}, "run_times": {"this_calculation": ["r²SCAN relaxation (4 atoms, 576 k-points, 15 steps): 15 s on 4 vCPUs (AMD EPYC).", "r²SCAN relaxation, 2 runs (4 atoms, 6 steps): 8 s (1,176 k-points) and 19 s (6,348 k-points) on 16 vCPUs (AMD EPYC).", "Together these used 8.2 vCPU-minutes."]}}